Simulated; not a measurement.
{"formula": "KNa2CrBr6", "space_group": "R3", "property": "relaxed structure and formation energy", "method": {"name": "r²SCAN+U+rVV10 (U = 1 eV on Cr)", "program": "dft", "known_error": "On oxides and halides with a U in our tests, it missed measured formation enthalpies by 0.03 eV per atom and volumes by 2% on average. Its competing phases and elements may have used any of our builds. Put on one zero, their energies agreed within 0.13 meV per atom in nine of ten, but about one magnetic run in fifty ended in another state."}, "notes": ["A learned potential took the relaxation's first steps, and DFT finished it. No distortion of lower symmetry was looked for, except any that an order of spins or orbitals brings, so the crystal may be unstable against one.", "The hull is built from a list of measured and predicted phases of these elements, in the same method. Most of those were relaxed by a learned potential and then loosely by DFT, which in a few left the potential's cell as it was.", "The energies of the metals with a U, and of O₂, F₂ and Cl₂, each have a shift that is fitted to measured formation enthalpies.", "A label such as Na1 counts that element's sites, in the structure's order.", "The formation energy is relative to bcc K, bcc Na, Cr's fitted energy and solid Br₂.", "Our list of phases has no other structure of this formula, so none was compared.", "In our tests on five chlorides and bromides, the gap in r²SCAN with a U was up to 1.5 eV too narrow.", "r²SCAN+U+rVV10 can choose the wrong magnetic order, or give one to a crystal that really has none."], "structure": {"cell": {"a": 7.216, "c": 19.573}, "sites": [["K", "3a", 0, 0, 0], ["Na", "3a", 0, 0, 0.1884], ["Na", "3a", 0, 0, 0.7061], ["Cr", "3a", 0, 0, 0.5139], ["Br", "9b", 0.0447, 0.3722, 0.1072], ["Br", "9b", 0.0665, 0.6906, 0.2582]], "relaxed_in": "r²SCAN+U+rVV10 (U = 1 eV on Cr)", "before_relaxation": {"source": "a calculated one from the Alexandria database", "space_group": "R3", "cell": {"a": 7.392, "c": 19.962}, "sites": [["K", "3a", 0, 0, 0], ["Na", "3a", 0, 0, 0.1929], ["Na", "3a", 0, 0, 0.7102], ["Cr", "3a", 0, 0, 0.5155], ["Br", "9b", 0.051, 0.3759, 0.1103], ["Br", "9b", 0.0709, 0.6876, 0.2589]]}}, "values": {"formation_energy_eV_per_atom": -1.462, "energy_above_hull_meV_per_atom": 54, "band_gap_eV": 2.34, "gap_is_direct": true, "least_direct_gap_eV": 2.34, "density_g_per_cm3": 3.48, "volume_Å3_per_atom": 29.42, "magnetic_order": "ferromagnetic", "kind_of_order_is_decided_in_this_method": true, "net_moment_μB_per_formula_unit": 3.0, "dimensions_of_bonding": 3, "is_polar": true, "nearest_neighbours_Å": {"Cr–Br": 2.53, "Na–Br": 2.85, "K–Br": 3.11}, "neighbours": {"K": "6 Br (3 at 3.11 and 3 at 3.29 Å) [KBr₆ octahedron, angles 84 to 100°]", "Na1": "6 Br (3 at 2.85 and 3 at 3.00 Å) [NaBr₆ octahedron, angles 74 to 99°]", "Na2": "6 Br (3 at 2.92 and 3 at 3.02 Å) [NaBr₆ octahedron, angles 71 to 101°]", "Cr": "6 Br (3 at 2.53 and 3 at 2.55 Å) [CrBr₆ octahedron, angles 88 to 94°]", "Br1": "1 Cr at 2.55 Å, 2 Na at 2.92 and 3.00 Å and 1 K at 3.29 Å", "Br2": "1 Cr at 2.53 Å, 2 Na at 2.85 and 3.02 Å and 1 K at 3.11 Å"}, "shortest_distances_of_other_pairs_Å": {"K–Na": 3.69, "Na–Cr": 3.76}, "lowest_mixture_of_other_formulas": [{"formula": "K3Cr2Br9", "space_group": "P6_3/mmc", "share_of_atoms": 0.467, "formation_energy_eV_per_atom": -1.422, "structure_is_by_analogy": true}, {"formula": "NaBr", "space_group": "Fm-3m", "share_of_atoms": 0.4, "formation_energy_eV_per_atom": -1.8, "structure_is_from": "the Materials Project"}, {"formula": "CrBr3", "space_group": "R-3", "share_of_atoms": 0.133, "formation_energy_eV_per_atom": -0.996, "structure_is_from": "the Materials Project"}], "energy_above_that_mixture_meV_per_atom": 54}, "notes_on_the_results": {"notes": ["Through its 6 Br, Na1 shares edges with 3 Cr, and corners with 6 Na (Na–Br–Na 119 to 140°). Through its 6 Br, Na2 shares a face with 1 Cr, and corners with 6 Na (Na–Br–Na 119 to 140°) and 3 Cr. Through its 6 Br, Cr shares a face with 1 Na, edges with 3 Na, and corners with 3 Na. That count leaves out K.", "The spins lie 7.2 Å or more apart and hardly couple, so they would be paramagnetic at all but the lowest temperatures.", "Occupations of the d shells' natural orbitals, out of 1 for each spin, with U = 1 eV on Cr: Cr, majority 0.99 × 3, 0.42 × 2 and minority 0.25 × 2, 0.07 × 3.", "The band gap is direct, at the zone-boundary point k = (0, 0.5, 1). Both edges of the gap belong to the majority spin. The valence bands are as high at a point near k = (0.15, 0.34, 0.76), to within 0.01 eV. Here k is in the reciprocal axes of the conventional cell."]}, "run_times": {"relaxation_and_ground_state": ["The learned potential PET-OMat, first guess at the structure, which DFT may not use (10 atoms): 5 s on 4 vCPUs (AMD EPYC).", "r²SCAN+U+rVV10 single point, 4 runs (spin-polarised): from 13 s (10 atoms, 25 k-points, light settings) to 23 s (20 atoms, 16 k-points, light settings) on 4 vCPUs (Intel Xeon), summing to 66 s.", "r²SCAN+U+rVV10 single point, 5 runs (spin-polarised): from 5 s (20 atoms, 16 k-points, light settings) to 21 s (20 atoms, 100 k-points) on 16 vCPUs, summing to 59 s.", "r²SCAN+U+rVV10 relaxation (10 atoms, 50 k-points, spin-polarised, 5 steps): 7 s on 16 vCPUs (AMD EPYC).", "r²SCAN+U+rVV10 single point (10 atoms, 25 k-points, light settings): 31 s on 4 vCPUs (Intel Xeon).", "r²SCAN+U+rVV10 single point with band energies, 2 runs (10 atoms, 200 k-points, spin-polarised): 8 s (bands at 22 k-points) and 9 s (bands at 41 k-points) on 16 vCPUs (AMD EPYC).", "Together these used 29 vCPU-minutes."]}}